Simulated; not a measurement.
{"formula": "Ba2Sr2Sb3", "space_group": "C2/m", "property": "spin–orbit splittings at the band edges", "method": {"name": "r²SCAN with spin–orbit coupling", "program": "dft", "known_error": "In our tests on 11 semiconductors with no atom heavier than tellurium, r²SCAN's split-off energies were typically 5% under the measured ones (in Carrier and Wei, arXiv:cond-mat/0403409), while its gaps are usually too narrow, and its spin splittings have had only one test against measurement (Sakano et al., arXiv:1205.3005)."}, "notes": ["The bands, and so the gap, were made self-consistent with spin–orbit coupling, with no atom moved.", "The crystal has an inversion, which with time reversal keeps every level twofold, so no band's spins are split.", "Coordinates of k are in the reciprocal axes of the conventional cell.", "The remaining notes are on the crystal's structure and ground state.", "Without spin–orbit coupling, a narrow gap in r²SCAN+rVV10 of a compound of Sb, Te, Hg or Tl can be too wide as well as too narrow."], "values": {"r²SCAN_gap_without_the_coupling_eV": 0.92, "r²SCAN_gap_with_the_coupling_eV": 0.87, "valence_top_at": "zone-boundary point k = (1, 0, −0.5)", "conduction_bottom_at": "zone-boundary point k = (0, 0, 0.5)", "valence_spin_splitting_meV": 0, "valence_spin_splitting_coefficient_α_eV_Å": 0, "conduction_spin_splitting_meV": 0, "conduction_spin_splitting_coefficient_α_eV_Å": 0}, "structure": {"cell": {"a": 18.053, "b": 5.35, "c": 14.341, "beta": 124.97}, "sites": [["Ba", "4i", 0.062, 0, 0.2962], ["Ba", "4i", 0.15, 0, 0.0379], ["Sr", "4i", 0.2472, 0, 0.647], ["Sr", "4i", 0.4172, 0, 0.3307], ["Sb", "4i", 0.1779, 0, 0.8166], ["Sb", "4i", 0.3564, 0, 0.5095], ["Sb", "4i", 0.4693, 0, 0.8831]], "relaxed_in": "r²SCAN+rVV10", "starting_structure": "a calculated one from the Open Quantum Materials Database"}, "ground_state": {"method": "r²SCAN+rVV10", "program": "dft", "energy_above_hull_meV_per_atom": 66, "magnetic_order": "none"}, "notes_on_the_results": {"notes": ["Without the coupling, neither edge is a threefold level that lies clear of the other bands, so no split-off energy is given."]}, "run_times": {"this_property": ["r²SCAN single point (14 atoms, 24 k-points): 15 s on 4 vCPUs (AMD EPYC).", "r²SCAN single point (14 atoms, 81 k-points): 13 s on 16 vCPUs (AMD EPYC).", "r²SCAN single point with band energies, 2 runs (14 atoms, 48 k-points): 20 s (bands at 53 k-points) and 25 s (bands at 88 k-points) on 16 vCPUs (AMD EPYC).", "r²SCAN+SOC single point with band energies (14 atoms, 30 k-points, with a search for the band edges over many further k-points): 42 s on 16 vCPUs (AMD EPYC).", "Together these used 28 vCPU-minutes."]}}